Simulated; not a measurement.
{"capacitor": "A film of tetragonal (P4mm) BaTiO₃ (001), 17 cation planes thick, ending in TiO₂, at the polar bulk's lattice, between Pt(001) electrodes", "model": "It's a periodic stack at 0 K, which starts as one domain with abrupt, coherent interfaces, though the search may move their outermost anions. One slab of the electrode joins the film's top to the next image's bottom, which shorts the capacitor. The cell's area is 15.7 Å², each plane has 1 of the film's cations, and the electrodes are strained onto it. All but three planes at each face of the film move sideways as one, so in its middle the octahedra can't tilt, nor the film polarise in its plane. Each electrode is centred on the fourfold axis of a simple perovskite's cell, and the stack is held to whatever symmetry it has.", "method": "Plane-wave PAW DFT in VASP 6.6.1 at 520 eV, with 6 irreducible k-points, Gaussian smearing of 0.15 eV and no spin. For each face the learned potential PET-MAD proposed structures, from the registries that keep a simple perovskite's fourfold axis, at one orientation of the electrode. The whole stack's atoms and its third cell vector were then relaxed in r²SCAN+rVV10, with PET-MAD proposing the steps. Every other method is a single point on that structure. A barrier is the distance from the Fermi level to the film's band edge, extrapolated to its outermost cations along the straight line of the electrostatic potential at its middle's atoms, whose slope is the field. In a polar (001) fluorite that line is fitted with a tail from each face, which falls to 31% a plane, so its field is the one that the middle would have without the faces' distortions. r²SCAN+rVV10's edges are those of a crystal that repeats the film's middle, on a Γ-centred mesh and without spin–orbit coupling. Each other method's edges are those, moved by its difference from r²SCAN+rVV10 in the bulk. r²SCAN+rVV10, PBEsol, LDA and RPBE, whose gaps are too small, are each self-consistent in the whole stack, as is TASK, whose gap is wider. The values with HSE06's edges keep r²SCAN+rVV10's potential and Fermi level in the stack. Here HSE06 is also self-consistent in the whole stack, electrode included, on a coarser mesh of 3 irreducible k-points, of 4×4, with its exact exchange on 2×2. Its difference from r²SCAN+rVV10 on that mesh is added to r²SCAN+rVV10's values on the usual one. A hybrid isn't reliable in metals, so neither HSE06 value is a reference for the other. As a second code, Quantum ESPRESSO 7.5 repeats PBEsol on the same structure and k-points, with PseudoDojo's norm-conserving pseudopotentials at 84 Ry.", "known_errors": "These ideal interfaces miss our marks against measured ones, which are rough, oxidised and full of defects. Our 52 barriers with HSE06's edges are a mean of 0.6 eV (28%) off, counting three that we couldn't calculate as wholly wrong, and their changes between electrodes 0.47 eV (94%), with 71% of signs right. In GaN the Fermi level always came out too near the valence band, by up to 1.2 eV. In our own tests, HSE06 in the whole stack differed from its edges alone by a mean of 0.15 eV, and by up to 0.7 (25%). An electrode twice as thick moved two stacks' barriers by up to 0.07 eV (3%), and Quantum ESPRESSO matched VASP's PBEsol barriers to a mean of 0.01 eV (under 1%). Faces of nearly the same energy can have very different barriers, and the search can miss a lower one. Between HfO₂, Hf₀.₅Zr₀.₅O₂ and ZrO₂ on one electrode, beyond the usual shift between those films, 30% of the barriers differed by over 0.25 eV (14% of their mean), and the worst by 2.5 eV, which can reverse the change on switching. So such a difference may come from the face that was found, and not from the film or electrode.", "numerical_checks": "The relaxation took 6 DFT points, and left a largest force of 0.011 eV/Å. A single point with spin kept some moments, but changed the energy by under 0.005 eV a cell, which is too little to tell whether the stack is magnetic. A finer k-mesh moves PBEsol's barriers by up to 0.083 eV (4.5% of its gap), and the voltage across the film from -0.522 to -0.453 V (by 13%).", "doubts": ["Some of these results are doubtful; see the notes after them."], "the_film's_bulk": {"lattice": "stress-free", "atoms_in_its_cell": 5, "that_cell's_r²SCAN+rVV10_edges_A": [3.965, 3.965, 4.061], "angles_deg": [90.0, 90.0, 90.0], "gaps_eV": {"r²SCAN+rVV10": 2.23, "PBEsol": 1.83, "LDA": 1.78, "RPBE": 1.91, "TASK": 2.62, "HSE06": 3.33}, "the_polar_phase's_r²SCAN+rVV10_polarisation_across_the_film_uC_per_cm2": 34.4, "its_PBEsol_optical_permittivity": 5.65}, "the_electrodes": {"crystal": "fcc Pt", "face": "Pt(001)", "r²SCAN+rVV10_bulk_a_b_c_A": [3.935, 3.935, 3.935], "principal_strains_to_fit_the_film_percent": [0.8, 0.8], "atomic_planes": 5, "atoms_in_its_first_plane": {"Pt": 2}}, "outcome_polarised_upwards": "It stays polar, with 76% of the bulk's polarisation across its middle.", "barriers_at_the_bottom_and_top_eV": {"HSE06's edges on r²SCAN+rVV10's line-up": {"for_electrons": [0.71], "for_holes": [2.61, 3.22]}, "r²SCAN+rVV10": {"for_electrons": [0.31, -0.29], "for_holes": [1.9, 2.5]}, "PBEsol": {"for_electrons": [0.23, -0.3], "for_holes": [1.58, 2.1]}, "LDA": {"for_electrons": [0.21, -0.29], "for_holes": [1.55, 2.05]}, "RPBE": {"for_electrons": [0.25, -0.28], "for_holes": [1.64, 2.18]}, "TASK": {"for_electrons": [0.44, -0.3], "for_holes": [2.17, 2.91]}, "HSE06 in the whole stack": {"for_electrons": [0.75, -0.2], "for_holes": [2.57, 3.51]}, "PBEsol in Quantum ESPRESSO": {"for_electrons": [0.23, -0.29], "for_holes": [1.58, 2.1]}}, "barriers_on_the_coarser_mesh_eV": {"r²SCAN+rVV10": {"for_electrons": [0.4, -0.5], "for_holes": [1.81, 2.71]}, "HSE06": {"for_electrons": [0.83, -0.41], "for_holes": [2.49, 3.72]}}, "notes_on_the_results": {"doubts": ["In this stack, in r²SCAN+rVV10 a band edge at a face is past the Fermi level, so carriers have spilled into the film and fill its middle. ", "The coarser k-mesh moves r²SCAN+rVV10's barriers by up to 0.21 eV (10% of its gap), so HSE06's difference from it there may not carry over to the usual one.", "The whole stack's exact exchange is on a halved mesh. "]}, "run_times": ["search for an interface's structure with the learned potential PET-MAD, 2 runs (28 atoms): 26 to 28 s each on 8 vCPUs (AMD EPYC).", "first relaxation of a capacitor with the learned potential PET-MAD (53 atoms): 15 s on 8 vCPUs (AMD EPYC).", "PBEsol single points of a capacitor, and of a crystal that repeats its film's middle, in Quantum ESPRESSO (53 atoms): 739 s on 32 vCPUs (AMD EPYC)."]}